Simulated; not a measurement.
{"formula": "Pt2Zn3", "space_group": "C2/m", "property": "relaxed structure and formation energy", "method": {"name": "r²SCAN", "program": "our DFT code", "known_error": "On alloys and other crystals with few anions or none in our tests, it missed measured formation enthalpies by 0.05 eV per atom and volumes by 1.5% on average. Its competing phases and elements may have used any of our builds. Put on one zero, their energies agreed within 0.13 meV per atom in nine of ten, but about one magnetic run in fifty ended in another state."}, "notes": ["A learned potential took the relaxation's first steps, and DFT finished it. No distortion of lower symmetry was looked for, except any that an order of spins or orbitals brings, so the crystal may be unstable against one.", "The values with spin–orbit coupling rest on a further run, with no atom moved. All the others leave it out. In our tests on six compounds, our DFT code and VASP differed by 0.01 eV per atom on average in the coupling's effect on the formation energy.", "The hull is built from a list of measured and predicted phases of these elements, in the same method. Most of those were relaxed by a learned potential and then loosely by DFT, which in a few left the potential's cell as it was.", "In our tests the cohesive energies of 22 transition metals missed by 0.4 eV per atom on average, and a compound carries its elements' errors in proportion.", "The states at the Fermi level are averaged over about 0.1 eV.", "A label such as Zn1 counts that element's sites, in the structure's order.", "The formation energy is relative to fcc Pt and hcp Zn.", "Our list of phases has no other structure of this formula, so none was compared."], "structure": {"cell": {"a": 8.235, "b": 3.861, "c": 5.894, "beta": 130.32}, "sites": [["Pt", "4i", 0.4206, 0, 0.2022], ["Zn", "2a", 0, 0, 0], ["Zn", "4i", 0.1927, 0, 0.6073]], "relaxed_in": "r²SCAN", "before_relaxation": {"source": "a calculated one from the Alexandria database", "space_group": "C2/m", "cell": {"a": 8.38, "b": 3.892, "c": 5.997, "beta": 130.94}, "sites": [["Pt", "4i", 0.4193, 0, 0.2029], ["Zn", "2a", 0, 0, 0], ["Zn", "4i", 0.1938, 0, 0.6082]]}}, "values": {"formation_energy_eV_per_atom": -0.502, "energy_above_hull_meV_per_atom": 62, "cohesive_energy_eV_per_atom": 3.66, "band_gap_eV": 0.0, "states_at_fermi_level_per_eV_per_atom": 0.31, "unenhanced_sommerfeld_coefficient_mJ_per_K2_per_mol_of_atoms": 0.72, "density_g_per_cm3": 13.63, "volume_Å3_per_atom": 14.29, "magnetic_order": "none", "formation_energy_with_spin_orbit_eV_per_atom": -0.474, "band_gap_with_spin_orbit_eV": 0.0, "states_at_fermi_level_with_spin_orbit_per_eV_per_atom": 0.31, "dimensions_of_bonding": 3, "is_polar": false, "nearest_neighbours_Å": {"Zn–Zn": 2.54, "Pt–Zn": 2.57}, "neighbours": {"Pt": "9 Zn at 2.57 to 2.84 Å and 3 Pt (1 at 2.85 and 2 at 2.94 Å) [cuboctahedron]", "Zn1": "6 Pt (4 at 2.57 and 2 at 2.84 Å) and 6 Zn (4 at 2.81 and 2 at 2.82 Å) [cuboctahedron]", "Zn2": "6 Zn at 2.54 to 2.82 Å and 6 Pt at 2.60 to 2.74 Å [cuboctahedron]"}, "lowest_mixture_of_other_formulas": [{"formula": "Pt7Zn12", "space_group": "Pbam", "share_of_atoms": 0.76, "formation_energy_eV_per_atom": -0.542, "structure_is_from": "the Materials Project"}, {"formula": "PtZn", "space_group": "P4/mmm", "share_of_atoms": 0.24, "formation_energy_eV_per_atom": -0.632, "structure_is_from": "the Materials Project"}], "energy_above_that_mixture_meV_per_atom": 62}, "notes_on_the_results": {"notes": ["The relaxed crystal is itself among the listed phases, one from Alexandria.", "No lower state came from starting with parallel spins."]}, "run_times": {"relaxation_and_ground_state": ["The learned potential PET-MAD, first guess at the structure, which DFT may not use (5 atoms): 12 s on 4 vCPUs (AMD EPYC).", "Our DFT code, r²SCAN single point, 5 runs (5 atoms): from 7 s (144 k-points, spin-polarised) to 16 s (486 k-points, spin-polarised, light settings) on 4 vCPUs (Intel Xeon 6975P-C), summing to 54 s.", "Our DFT code, r²SCAN relaxation (5 atoms, 576 k-points, 6 steps): 13 s on 16 vCPUs (Intel Xeon Platinum 8124M).", "Our DFT code, r²SCAN relaxation (5 atoms, 1,296 k-points, 5 steps): 24 s on 4 vCPUs (AMD EPYC 9R45).", "Our DFT code, r²SCAN single point with band energies (5 atoms, 640 k-points, bands at 774 k-points): 14 s on 4 vCPUs (Intel Xeon 6975P-C).", "Our DFT code, r²SCAN single point with density of states (5 atoms, 288 k-points, 2,304-point k-mesh for the density of states): 27 s on 4 vCPUs (AMD EPYC 7R43).", "Our DFT code, r²SCAN+SOC single point with density of states (5 atoms, 288 k-points, 2,304-point k-mesh for the density of states): 24 s on 16 vCPUs (AMD EPYC).", "Together these used 19 vCPU-minutes."]}}